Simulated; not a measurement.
{"formula": "GeV(BO3)2", "space_group": "R-3", "property": "effective masses", "method": {"name": "r²SCAN+U without spin–orbit coupling or phonons, as the bare bands' conductivity masses, averaged over each edge's carriers at 300 K", "program": "The DFT code and BoltzTraP2 26.3.1"}, "notes": ["A carrier's mass is the harmonic mean over directions.", "The distance to the next band is the least at one k-point, among the states within 0.1 eV of the edge.", "The masses are averaged over magnetic domains.", "The moments are held in their order, which a real crystal may have lost at 300 K. Another order, even of nearly the same energy, can halve or double a heavy mass.", "Values are capped at 50 mₑ. A heavier mass is only rough, and the interpolation's noise can make it far too light.", "These masses can depend strongly on the U, and with the same U two codes differed by a quarter in one of our tests. Real carriers in such a crystal may hop as small polarons, which are left out.", "The remaining notes are on the crystal's structure and ground state.", "In our tests on oxides, the gap in r²SCAN with a U missed measured ones by 0.5 eV on average, and was about as often too wide as too narrow.", "r²SCAN+U can choose the wrong magnetic order, or give one to a crystal that really has none."], "caution": "Some of these results are doubtful; see the notes after them.", "structure": {"cell": {"a": 4.612, "c": 14.613}, "sites": [["Ge", "3a", 0, 0, 0], ["V", "3b", 0, 0, 0.5], ["B", "6c", 0, 0, 0.2596], ["O", "18f", 0.0223, 0.383, 0.4092]], "relaxed_in": "r²SCAN+U (U = 1 eV on V)", "starting_structure": "a calculated one from the Open Quantum Materials Database"}, "values": {"electron_mass_mₑ": 1.3, "electron_masses_by_direction_mₑ": {"in the ab plane": 1.1, "along c": 2.9}, "electron_density_of_states_mass_mₑ": 1.4, "effective_density_of_conduction_states_at_300_K_per_cm3": 4.4e+19, "distance_to_the_next_conduction_band_of_its_spin_eV": 0.98, "hole_mass_mₑ": 21, "hole_masses_by_direction_mₑ": {"in the ab plane": 15, "along c": "over 50"}, "hole_density_of_states_mass_mₑ": 19, "effective_density_of_valence_states_at_300_K_per_cm3": 2.1e+21, "distance_to_the_next_valence_band_of_its_spin_eV": 0.17}, "ground_state": {"method": "r²SCAN+U", "program": "dft", "energy_above_hull_meV_per_atom": 38, "magnetic_order": "antiferromagnetic"}, "notes_on_the_results": {"notes": ["Holes: 14.6 mₑ in the ab plane and 210 along c, with a harmonic mean of 21.1. Their density-of-states mass, with all bands and valleys, is 19.0 mₑ. At the edge's own wavevector, the next band of its spin lies 0.20 eV lower. Among the states within 0.1 eV of the edge, that vertical distance falls to about 0.17 eV.", "The magnetic cell is twice as large as the crystal's primitive cell. That folds the bands, so the next band can be the same one, brought from another wavevector."], "on_the_method": {"known_error": "We have no test on magnets or on bands as narrow as its holes', whose masses depend strongly on the functional and the U, and whose real carriers often hop as small polarons."}}, "run_times": {"this_property": ["r²SCAN+U single point with band energies, 5 runs (20 atoms, 224 k-points, spin-polarised): from 31 s (bands at 151 k-points) to 43 s (bands at 320 k-points) on 16 vCPUs (AMD EPYC), summing to 3.1 min.", "BoltzTraP2, band interpolation and Boltzmann transport (20 atoms, 8 bands, 673 irreducible k-points): 9 s on 4 vCPUs (AMD EPYC).", "Together these used 50 vCPU-minutes."]}}